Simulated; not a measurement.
{"formula": "Rb2KVS4", "space_group": "Pmmn", "property": "relaxed structure and formation energy", "method": {"name": "r²SCAN+rVV10", "program": "dft"}, "notes": ["A learned potential took the relaxation's first steps, and DFT finished it. No distortion of lower symmetry was looked for, except any that an order of spins or orbitals brings, so the crystal may be unstable against one.", "The hull is built from a list of measured and predicted phases of these elements, in the same method. Most of those were relaxed by a learned potential and then loosely by DFT, which in a few left the potential's cell as it was.", "In our tests the cohesive energies of 22 transition metals missed by 0.4 eV per atom on average, and a compound carries its elements' errors in proportion.", "A label such as S1 counts that element's sites, in the structure's order.", "The formation energy is relative to bcc Rb, bcc K, bcc V and orthorhombic S₈.", "Our list of phases has no other structure of this formula, so none was compared.", "The gap in r²SCAN+rVV10 is typically 20 to 30% too narrow, by our tests."], "values": {"formation_energy_eV_per_atom": -1.345, "energy_above_hull_meV_per_atom": 56, "cohesive_energy_eV_per_atom": 3.82, "band_gap_eV": 1.58, "gap_is_direct": true, "least_direct_gap_eV": 1.58, "density_g_per_cm3": 2.7, "volume_Å3_per_atom": 29.96, "magnetic_order": "none", "dimensions_of_bonding": 3, "is_polar": false, "nearest_neighbours_Å": {"V–S": 2.14, "K–S": 3.16, "Rb–S": 3.29}, "neighbours": {"Rb": "8 S at 3.29 to 3.88 Å and 1 V at 3.69 Å", "K": "4 S (2 at 3.16 and 2 at 3.30 Å) [KS₄, all to one side, with angles of 63, 87 and 173°]", "V": "4 S (2 at 2.14 and 2 at 2.15 Å) [VS₄ tetrahedron, angles 105 to 114°]", "S1": "1 V at 2.15 Å, 4 Rb (1 at 3.29, 2 at 3.62 and 1 at 3.88 Å) and 1 K at 3.30 Å", "S2": "1 V at 2.14 Å, 1 K at 3.16 Å and 4 Rb (2 at 3.29 and 2 at 3.37 Å)"}, "shortest_distances_of_other_pairs_Å": {"Rb–K": 3.91}, "lowest_mixture_of_other_formulas": [{"formula": "Rb3VS4", "space_group": "Pnma", "share_of_atoms": 0.667, "formation_energy_eV_per_atom": -1.405, "structure_is_from": "the Materials Project"}, {"formula": "K3VS4", "space_group": "Pnma", "share_of_atoms": 0.333, "formation_energy_eV_per_atom": -1.392, "structure_is_from": "the Materials Project"}], "energy_above_that_mixture_meV_per_atom": 56}, "structure": {"origin_choice": 2, "cell": {"a": 6.718, "b": 10.203, "c": 6.993}, "sites": [["Rb", "4e", 0.25, 0.0032, 0.1886], ["K", "2a", 0.25, 0.25, 0.6169], ["V", "2b", 0.25, 0.75, 0.8126], ["S", "4e", 0.25, 0.5727, 0.6455], ["S", "4f", 0.4971, 0.25, 0.0017]], "relaxed_in": "r²SCAN+rVV10", "before_relaxation": {"source": "a calculated one from the Alexandria database", "space_group": "Pmmn", "origin_choice": 2, "cell": {"a": 7.018, "b": 10.11, "c": 7.353}, "sites": [["Rb", "4e", 0.25, 0.002, 0.1942], ["K", "2a", 0.25, 0.25, 0.6637], ["V", "2b", 0.25, 0.75, 0.804], ["S", "4e", 0.25, 0.572, 0.641], ["S", "4f", 0.5045, 0.25, 0.0174]]}}, "notes_on_the_results": {"notes": ["No moments survive from a start with parallel spins.", "The band gap is direct, at Γ."], "on_the_method": {"known_error": "On compounds with a large volume per atom in our tests, it missed measured formation enthalpies by 0.06 eV per atom and volumes by 1.7% on average. Its competing phases and elements may have used any of our builds. Put on one zero, their energies agreed within 0.13 meV per atom in nine of ten, but about one magnetic run in fifty ended in another state."}}, "run_times": {"relaxation_and_ground_state": ["The learned potential PET-OMat, first guess at the structure, which DFT may not use (16 atoms): 10 s on 4 vCPUs (AMD EPYC).", "r²SCAN+rVV10 single point (16 atoms, 24 k-points, spin-polarised): 26 s on 4 vCPUs (Intel Xeon).", "r²SCAN+rVV10 single point (16 atoms, 90 k-points): 9 s on 16 vCPUs (Intel Xeon).", "r²SCAN+rVV10 relaxation (16 atoms, 24 k-points, 7 steps): 11 s on 16 vCPUs (Intel Xeon).", "r²SCAN+rVV10 single point with band energies (16 atoms, 24 k-points, bands at 44 k-points): 14 s on 16 vCPUs (Intel Xeon).", "r²SCAN+rVV10 single point with band energies (16 atoms, 24 k-points, bands at 4 k-points): 29 s on 4 vCPUs (Intel Xeon).", "Together these used 13 vCPU-minutes."]}}